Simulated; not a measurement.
{"formula": "In6Te7", "space_group": "P2_1/m", "property": "electric field gradients and quadrupole couplings", "method": {"name": "r²SCAN+rVV10", "program": "dft", "known_error": "These runs use's own PAW data, which differ from the ground state's."}, "notes": ["The gradients are for atoms at rest. Vzz is the tensor's principal value of largest size. A coupling is the size of eQVzz/h, for the isotope's tabulated quadrupole moment Q (Stone, IAEA, INDC(NDS)-0833, 2021). A site's number counts its element's sites in the structure's order.", "Spin–orbit coupling is left out, which can move the gradients at and beside In and Te. In our tests it moved some heavy elements' by next to nothing, and Bi's in Bi₂Se₃ by over half."], "caution": "Some of these results are doubtful; see the notes after them.", "structure": {"cell": {"a": 10.009, "b": 4.381, "c": 18.749, "beta": 99.32}, "sites": [["In", "2e", 0.0327, 0.25, 0.2311], ["In", "2e", 0.1705, 0.25, 0.0354], ["In", "2e", 0.4356, 0.25, 0.3733], ["In", "2e", 0.487, 0.25, 0.8954], ["In", "2e", 0.6783, 0.25, 0.3152], ["In", "2e", 0.8498, 0.25, 0.5467], ["Te", "2e", 0.257, 0.25, 0.7729], ["Te", "2e", 0.3399, 0.25, 0.5088], ["Te", "2e", 0.3736, 0.25, 0.1637], ["Te", "2e", 0.6712, 0.25, 0.0333], ["Te", "2e", 0.7431, 0.25, 0.684], ["Te", "2e", 0.946, 0.25, 0.4045], ["Te", "2e", 0.9773, 0.25, 0.9032]], "relaxed_in": "r²SCAN+rVV10", "starting_structure": "a guess, made by putting other elements into another crystal's structure, and relaxing or resizing it with learned potentials"}, "values": {"sites": {"In1": {"Vzz_1e21_V_per_m2": 4.15, "asymmetry": 0.32, "Vzz_axis": "along a", "isotope": "115In", "quadrupole_coupling_size_MHz": 77.5, "highest_NQR_line_MHz": 12.8}, "In2": {"Vzz_1e21_V_per_m2": -7.87, "asymmetry": 0.27, "Vzz_axis": "towards a neighbouring Te", "isotope": "115In", "quadrupole_coupling_size_MHz": 147, "highest_NQR_line_MHz": 24.3}, "In3": {"Vzz_1e21_V_per_m2": -14.6, "asymmetry": 0.09, "Vzz_axis": "towards a neighbouring In", "isotope": "115In", "quadrupole_coupling_size_MHz": 272, "highest_NQR_line_MHz": 45.4}, "In4": {"Vzz_1e21_V_per_m2": 3.72, "asymmetry": 0.73, "Vzz_axis": "at 50° to its shortest bond (to Te)", "isotope": "115In", "quadrupole_coupling_size_MHz": 69.5, "highest_NQR_line_MHz": 11.1}, "In5": {"Vzz_1e21_V_per_m2": -12.3, "asymmetry": 0.53, "Vzz_axis": "towards a neighbouring In", "isotope": "115In", "quadrupole_coupling_size_MHz": 230, "highest_NQR_line_MHz": 37.4}, "In6": {"Vzz_1e21_V_per_m2": -3.58, "asymmetry": 0.64, "Vzz_axis": "towards a neighbouring Te", "isotope": "115In", "quadrupole_coupling_size_MHz": 66.8, "highest_NQR_line_MHz": 10.8}, "Te1": {"Vzz_1e21_V_per_m2": -13.8, "asymmetry": 0.14}, "Te2": {"Vzz_1e21_V_per_m2": 12.3, "asymmetry": 0.43}, "Te3": {"Vzz_1e21_V_per_m2": -10.6, "asymmetry": 0.23}, "Te4": {"Vzz_1e21_V_per_m2": -6.24, "asymmetry": 0.86}, "Te5": {"Vzz_1e21_V_per_m2": -10.3, "asymmetry": 0.6}, "Te6": {"Vzz_1e21_V_per_m2": 13.7, "asymmetry": 0.46}, "Te7": {"Vzz_1e21_V_per_m2": -10.8, "asymmetry": 0.59}}}, "ground_state": {"method": "r²SCAN+rVV10", "program": "dft", "energy_above_hull_meV_per_atom": 55, "magnetic_order": "none"}, "notes_on_the_results": {"notes": ["By Löwdin's projections in the DFT code, In2's p orbital along the axis of Vzz holds 0.61 electrons, and the two across it 0.57 each on average; In3's p orbital along the axis of Vzz holds 0.69 electrons, and the two across it 0.53 each on average; In5's p orbital along the axis of Vzz holds 0.69 electrons, and the two across it 0.52 each on average. These counts move charge from anions to cations, so they compare only between sites with like neighbours, and to about 0.03 electron. In our tests an imbalance of under 0.2 electron followed the gradient poorly.", "At Te1, Te2, Te3, Te4, Te5, Te6 and Te7, a coarser mesh of k-points may change the gradient by up to a quarter, or by 0.04 × 10²¹ V/m² where it is small.", "Where the asymmetry is near 1, Vzz's sign and axis say little.", "The remaining notes are on the crystal's structure and ground state.", "The ground state's bands, in r²SCAN+rVV10, touch or overlap only slightly, and that functional can close a real gap."]}, "run_times": {"this_property": ["r²SCAN+rVV10 single point with electric field gradients (26 atoms, 120 k-points): 58 s on 16 vCPUs (Intel Xeon).", "r²SCAN+rVV10 single point with electric field gradients on a coarser k-mesh as a check (26 atoms, 80 k-points): 2.3 min on 4 vCPUs (Intel Xeon).", "r²SCAN+rVV10 single point (26 atoms, 56 k-points): 47 s on 16 vCPUs (AMD EPYC).", "Together these used 37 vCPU-minutes."]}}